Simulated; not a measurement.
{"material": "amorphous Ta₇₂Si₂₈ oxide", "nominal_atomic_percent": {"O": 70.24, "Si": 8.33, "Ta": 21.43}, "how_its_cells_were_made": "The learned potential PET-MAD-S 1.6 cooled 6 melts of about 102 atoms (starting temperature 4300 to 4500 K) at 95 to 99 K/ps, with its pressure corrected to DFT's, to 45% of their starting temperature, and then to 300 K in a few ps. VASP, in r²SCAN+rVV10 without spin, then relaxed each glass's atoms and volume at 0 K. Springs kept the hot anions from pairing. So fast a quench leaves more disorder than a real glass has, and the composition may really crystallise or unmix.", "cell": "Number 1 of 6. One cell's values scatter about the glass's.", "atoms_in_the_cell": {"O": 71, "Si": 8, "Ta": 22}, "structure": {"method": "A learned potential's quench, last relaxed in r²SCAN+rVV10 by our DFT code.", "cubic_cell_side_angstrom": 11.375, "positions_angstrom": {"O": [[2.43, 8.32, 8.59], [2.65, 2.28, 7.92], [6.44, 0.44, 8.04], [8.21, 4.75, 7.28], [0.1, 8.04, 9.18], [7.57, 8.95, 1.45], [10.6, 11.29, 4.46], [4.56, 11.02, 6.24], [10.63, 2.84, 4.34], [2.8, 5.15, 0.44], [9.97, 7.08, 2.96], [3.65, 2.1, 1.44], [4.5, 2.41, 9.88], [3.2, 6.17, 7.69], [3.52, 2.02, 5.19], [9.85, 10.01, 7.17], [7.65, 3.62, 5.06], [6.85, 6.86, 3.83], [9.9, 7.71, 5.7], [4.79, 9.32, 9.66], [10.94, 10.71, 10.54], [8.55, 2.11, 2.81], [8.59, 7.39, 8.02], [5.62, 2.72, 6.29], [9.84, 4.44, 2.22], [1.04, 7.16, 6.09], [0.58, 9.47, 1.7], [3.0, 9.09, 4.68], [5.26, 4.83, 10.88], [10.38, 5.55, 10.98], [4.46, 10.93, 0.64], [7.27, 4.38, 2.58], [1.91, 0.41, 6.1], [6.86, 3.07, 8.84], [8.58, 9.14, 3.94], [1.59, 2.91, 3.02], [3.69, 0.15, 8.89], [4.66, 8.73, 7.21], [9.83, 8.51, 0.14], [8.31, 10.66, 11.02], [9.26, 0.53, 8.9], [4.27, 11.26, 3.39], [6.42, 1.86, 0.57], [9.63, 5.37, 4.97], [8.15, 10.82, 5.61], [0.67, 5.06, 4.28], [0.7, 3.72, 0.52], [7.85, 3.93, 11.13], [4.82, 4.42, 4.43], [1.4, 5.49, 9.37], [6.75, 11.35, 2.18], [0.07, 8.94, 4.21], [2.07, 9.72, 10.85], [7.52, 8.24, 10.3], [8.51, 1.68, 6.83], [1.31, 3.07, 5.79], [6.08, 6.97, 8.6], [9.37, 1.49, 11.37], [9.53, 11.0, 2.0], [5.52, 2.15, 3.5], [1.75, 10.9, 3.47], [4.89, 6.0, 1.77], [3.35, 8.65, 1.75], [0.54, 0.97, 1.54], [7.06, 9.51, 8.05], [2.13, 1.73, 10.59], [7.98, 6.51, 1.19], [10.95, 5.78, 7.66], [1.44, 7.08, 3.2], [1.0, 7.28, 0.3], [4.11, 7.25, 10.8]], "Si": [[4.24, 5.83, 0.27], [4.91, 2.81, 4.83], [0.78, 3.46, 4.3], [8.32, 9.06, 0.03], [2.32, 1.97, 6.37], [7.3, 8.02, 8.72], [9.6, 0.2, 10.41], [3.17, 1.63, 9.35]], "Ta": [[5.07, 10.53, 8.01], [1.77, 2.32, 1.11], [8.23, 0.91, 1.49], [3.2, 10.94, 4.92], [9.81, 9.76, 5.3], [8.24, 11.17, 7.44], [11.3, 10.98, 2.71], [0.22, 8.88, 10.81], [4.21, 7.52, 8.53], [9.07, 3.72, 3.85], [0.97, 5.49, 11.13], [8.96, 5.05, 0.69], [9.39, 6.15, 6.85], [5.91, 5.36, 3.2], [3.77, 9.35, 11.35], [8.23, 7.76, 2.78], [6.11, 3.17, 10.53], [11.3, 6.82, 4.43], [7.36, 3.08, 6.97], [1.34, 6.89, 7.92], [1.97, 8.83, 3.03], [5.08, 0.9, 2.03]]}}, "density": {"method": "The volume that VASP's r²SCAN+rVV10 gave after the learned potential's quench.", "known_error": "It was 4% from the measured density (root mean square) in 45 oxide glasses and dense films.", "g_per_cm3": 6.03}, "thermal_conductivity": {"method": "Calculated by the harmonic theory of Allen and Feldman, in r²SCAN+rVV10 without spin, by our plane-wave PAW DFT code. That relaxed the cell's atoms again at its volume, to 0.003 eV/Å, and found its force constants by perturbation theory, at 500 eV and Γ. They were interpolated to 4×4×4 wavevectors, with the long-ranged forces of the Born charges. A mode's diffusivity sums its couplings to the others by the heat flux, and we gave that sum's delta function a Gaussian's standard deviation of 1.2 meV, which is four spacings of the lower half of the modes. The modes have Bose–Einstein statistics, and the structure is frozen at every temperature. Anharmonicity, the long free paths of sound waves, any electrons' heat and a film's interfaces are left out.", "known_error": "It usually reads low, and it failed its check on films. For about 55 bulk oxide glasses at room temperature, it gave a median 0.8 of the measured value, and 0.65 to 1.1 for eight in ten. About a quarter of those were measured as diffusivities, which we multiplied by our own heat capacities. For 19 oxide and nitride films the median was 0.8 too, but that range was 0.5 to 1.6, and it predicted the changes between one laboratory's films no better than assuming none. In–Zn and In–Ga–Zn oxides read 0.45 to 0.75, and no oxide of Hf or Zr could be checked. Other temperatures are nearly unchecked, and the cold values can be much lower still, as Si₃N₄'s was at 100 K.", "cautions": ["Some of these results are doubtful; see the notes after them."], "at_300_k_w_per_m_k": 0.591, "along_x_y_and_z_at_300_k_w_per_m_k": [0.582, 0.546, 0.646], "by_temperature_w_per_m_k": {"100 K": 0.322, "150 K": 0.423, "200 K": 0.495, "250 K": 0.549, "300 K": 0.591, "400 K": 0.65, "500 K": 0.685, "600 K": 0.708}, "notes_on_the_results": {"cautions": ["In this cell, some interpolated modes away from Γ are imaginary, and are left out."]}}, "dielectric_response": {"method": "Perturbation theory in r²SCAN+rVV10 by our DFT code, on a shifted 2×2×2 mesh, with the ions' part from the harmonic modes at Γ. One soft mode can dominate that part in a cell.", "known_error": "These weren't themselves checked against measurements. In 356 oxide cells both constants were a median 2% above those of a method in VASP, whose static constant erred by about 25% against measured oxides. That one was 1.6 to 1.8 times too high for five of nine films with much La or Zr, and only 0.4 to 0.6 of the four highest measured constants, those of Nb₂O₅, SrTa₂O₆, LaLuO₃ and a bismuth borate.", "electronic_dielectric_constant": 3.56, "static_dielectric_constant": 12.7, "mean_born_charges_e": {"O": -2.23, "Si": 3.86, "Ta": 5.79}}, "run_times": ["r²SCAN+rVV10 relaxation, perturbation theory with a field and Allen–Feldman sums in our DFT code (101 atoms): 557 s on 16 vCPUs (AMD EPYC)."]}